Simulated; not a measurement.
{"formula": "La12Ni6Sb", "space_group": "Im-3", "property": "relaxed structure and formation energy", "method": {"name": "r²SCAN", "program": "dft", "known_error": "On alloys and other crystals with few anions or none in our tests, it missed measured formation enthalpies by 0.05 eV per atom and volumes by 1.5% on average. Its competing phases and elements may have used any of our builds. Put on one zero, their energies agreed within 0.13 meV per atom in nine of ten, but about one magnetic run in fifty ended in another state."}, "notes": ["A learned potential took the relaxation's first steps, and DFT finished it. No distortion of lower symmetry was looked for, except any that an order of spins or orbitals brings, so the crystal may be unstable against one.", "The values with spin–orbit coupling rest on a further run, with no atom moved. All the others leave it out.", "The hull is built from a list of measured and predicted phases of these elements, in the same method. Most of those were relaxed by a learned potential and then loosely by DFT, which in a few left the potential's cell as it was.", "In our tests the cohesive energies of 22 transition metals missed by 0.4 eV per atom on average, and a compound carries its elements' errors in proportion.", "The states at the Fermi level are averaged over about 0.1 eV.", "The formation energy is relative to double hcp La, ferromagnetic fcc Ni and rhombohedral Sb.", "Our list of phases has no other structure of this formula, so none was compared."], "structure": {"cell": {"a": 10.244}, "sites": [["La", "24g", 0, 0.1816, 0.3132], ["Ni", "12e", 0.1245, 0, 0.5], ["Sb", "2a", 0, 0, 0]], "relaxed_in": "r²SCAN", "before_relaxation": {"source": "a calculated one from the Alexandria database", "space_group": "Im-3", "cell": {"a": 10.246}, "sites": [["La", "24g", 0, 0.1816, 0.3111], ["Ni", "12e", 0.1247, 0, 0.5], ["Sb", "2a", 0, 0, 0]]}}, "values": {"formation_energy_eV_per_atom": -0.35, "energy_above_hull_meV_per_atom": 12, "cohesive_energy_eV_per_atom": 4.44, "band_gap_eV": 0.0, "states_at_fermi_level_per_eV_per_atom": 1.18, "unenhanced_sommerfeld_coefficient_mJ_per_K2_per_mol_of_atoms": 2.79, "density_g_per_cm3": 6.61, "volume_Å3_per_atom": 28.29, "magnetic_order": "none", "formation_energy_with_spin_orbit_eV_per_atom": -0.352, "band_gap_with_spin_orbit_eV": 0.0, "states_at_fermi_level_with_spin_orbit_per_eV_per_atom": 1.16, "dimensions_of_bonding": 3, "is_polar": false, "nearest_neighbours_Å": {"Ni–Ni": 2.55, "La–Ni": 2.76, "La–Sb": 3.71}, "neighbours": {"La": "3 Ni (1 at 2.76 and 2 at 2.96 Å), 1 Sb at 3.71 Å and 10 La at 3.72 to 3.95 Å [1 more Ni at 3.79 Å]", "Ni": "1 Ni at 2.55 Å and 6 La (2 at 2.76 and 4 at 2.96 Å)", "Sb": "12 La at 3.71 Å [icosahedron]"}, "lowest_mixture_of_other_formulas": [{"formula": "La7Ni3", "space_group": "P6_3mc", "share_of_atoms": 0.526, "formation_energy_eV_per_atom": -0.2, "structure_is_from": "the Materials Project"}, {"formula": "LaNi", "space_group": "Cmcm", "share_of_atoms": 0.263, "formation_energy_eV_per_atom": -0.264, "structure_is_from": "the Materials Project"}, {"formula": "La5NiSb2", "space_group": "Pnma", "share_of_atoms": 0.21, "formation_energy_eV_per_atom": -0.891, "structure_is_by_analogy": true}], "energy_above_that_mixture_meV_per_atom": 12}, "notes_on_the_results": {"notes": ["The relaxed crystal is itself among the listed phases, one from Alexandria.", "No lower state came from starting with parallel or opposed spins."]}, "run_times": {"relaxation_and_ground_state": ["The learned potential PET-OMat, first guess at the structure, which DFT may not use (19 atoms): 7 s on 4 vCPUs (AMD EPYC).", "r²SCAN single point, 6 runs (19 atoms): from 11 s (4×4×4 k-mesh, light settings) to 45 s (3×3×3 k-mesh, spin-polarised) on 4 vCPUs (AMD EPYC), summing to 2.6 min.", "r²SCAN single point, 11 runs: from 11 s (19 atoms, 6×6×6 k-mesh) to 75 s (19 atoms, 4×4×4 k-mesh, spin-polarised, light settings) on 16 vCPUs, summing to 5.5 min.", "r²SCAN relaxation (19 atoms, 5×5×5 k-mesh, 4 steps): 11 s on 16 vCPUs (AMD EPYC).", "r²SCAN single point with band energies (19 atoms, 5×5×5 k-mesh, bands at 35 k-points): 21 s on 16 vCPUs (AMD EPYC).", "r²SCAN single point with density of states (19 atoms, 32 k-points, 256-point k-mesh for the density of states): 19 s on 16 vCPUs (AMD EPYC).", "r²SCAN+SOC single point with density of states (19 atoms, 32 k-points, 256-point k-mesh for the density of states): 41 s on 16 vCPUs (AMD EPYC).", "Together these used 2.1 vCPU-hours."]}}